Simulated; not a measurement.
{"formula": "Rb2PtTeS", "space_group": "Imm2", "property": "electric field gradients and quadrupole couplings", "method": {"name": "r²SCAN+rVV10", "program": "dft", "known_error": "In our tests on 74 crystals, 83 quadrupole couplings of various elements lay typically 10% from the measured ones, and within 25% four times in five, though small ones can be far off."}, "notes": ["The gradients are for atoms at rest. Vzz is the tensor's principal value of largest size. A coupling is the size of eQVzz/h, for the isotope's tabulated quadrupole moment Q (Stone, IAEA, INDC(NDS)-0833, 2021).", "Spin–orbit coupling is left out, which can move the gradients at and beside Pt and Te. In our tests it moved some heavy elements' by next to nothing, and Bi's in Bi₂Se₃ by over half.", "The remaining notes are on the crystal's structure and ground state.", "The gap in r²SCAN+rVV10 is typically 20 to 30% too narrow, by our tests.", "With spin–orbit coupling a gap in r²SCAN+rVV10 is usually too narrow, so it needn't be nearer the real one than the gap without."], "caution": "Some of these results are doubtful; see the notes after them.", "values": {"sites": {"Rb": {"Vzz_1e21_V_per_m2": 3.58, "asymmetry": 0.65, "Vzz_axis": "along a", "isotope": "87Rb", "quadrupole_coupling_size_MHz": 11.5, "highest_NQR_line_MHz": 6.16}, "Pt": {"Vzz_1e21_V_per_m2": null}, "Te": {"Vzz_1e21_V_per_m2": -35.6, "asymmetry": 0.34}, "S": {"Vzz_1e21_V_per_m2": -9.83, "asymmetry": 0.61, "isotope": "33S", "quadrupole_coupling_size_MHz": 16.5, "highest_NQR_line_MHz": 8.74}}}, "structure": {"cell": {"a": 3.804, "b": 10.296, "c": 7.684}, "sites": [["Rb", "4d", 0, 0.1927, 0], ["Pt", "2a", 0, 0, 0.4509], ["Te", "2b", 0, 0.5, 0.184], ["S", "2b", 0, 0.5, 0.7564]], "relaxed_in": "r²SCAN+rVV10", "starting_structure": "a calculated one from the Open Quantum Materials Database"}, "ground_state": {"method": "r²SCAN+rVV10", "program": "dft", "energy_above_hull_meV_per_atom": 42, "magnetic_order": "none"}, "notes_on_the_results": {"notes": ["In 10²¹ V/m², Vzz comes out as −10.0 (asymmetry 0.84) at Pt. That isn't given as a value, since it's what is left of large parts that cancel, on which our codes have disagreed.", "Where the asymmetry is near 1, Vzz's sign and axis say little."]}, "run_times": {"this_property": ["r²SCAN+rVV10 single point with electric field gradients (5 atoms, 288 k-points): 20 s on 4 vCPUs (Intel Xeon)."]}}